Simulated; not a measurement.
{"formula": "ScIr4Sn6", "space_group": "I-42m", "property": "Bader charges", "method": {"name": "r²SCAN, with Bader's analysis of the density", "program": "our DFT code", "known_error": "In our tests on over 100 crystals, our DFT code's and VASP's mean charges of an element differed by 0.01 e in the median, and by about 0.3 e at most, in perchlorates, where our DFT code's match a calculation with all the electrons."}, "notes": ["Sites are numbered by element in the order of the structure's list, and are given only where an element's atoms differ by 0.05 e or more.", "A Bader charge is not an oxidation state: in a salt it's usually smaller, and in an alloy it also counts how the atoms share the space.", "Our own script averages the atoms' charges, and gives any maximum of the density on a bond between two like atoms of a non-metal or metalloid to those atoms.", "Electrons between the atoms, as in an electride, count as an atom's unless the density has a maximum there.", "The values leave out spin–orbit coupling."], "caution": "The crystal's structure or ground state is in some doubt; see the notes after the results.", "structure": {"cell": {"a": 6.935, "c": 9.652}, "sites": [["Sc", "2a", 0, 0, 0], ["Ir", "8i", 0.1905, 0.1905, 0.426], ["Sn", "4c", 0, 0.5, 0], ["Sn", "8i", 0.1567, 0.1567, 0.7078]], "relaxed_in": "r²SCAN", "starting_structure": "a calculated one from the Alexandria database"}, "values": {"mean_charges_e": {"Sc": 1.62, "Ir": -1.27, "Sn": 0.57}, "charges_of_unlike_sites_e": {"Sn1": 0.68, "Sn2": 0.52}, "mean_basin_volumes_Å3": {"Sc": 13.1, "Ir": 23.4, "Sn": 20.9}}, "ground_state": {"method": "r²SCAN", "program": "our DFT code", "energy_above_hull_meV_per_atom": 87, "magnetic_order": "antiferromagnetic", "kind_of_order_is_decided_in_this_method": false}, "notes_on_the_results": {"notes": ["The remaining notes are on the crystal's structure and ground state.", "The magnetic order is undecided, since the lowest states are too close to rank with confidence. DFT often gives a metal weak moments that the real one lacks, so this one's may not be real."]}, "run_times": {"this_property": ["Our DFT code, r²SCAN single point with Bader charges (22 atoms, 192 k-points, spin-polarised): 2.3 min on 16 vCPUs (Intel Xeon)."]}}